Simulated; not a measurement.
{"series": "The residual resistivity of Al (fcc) with Rh on sites of Al", "what_changes": "their number", "about": "These values are gathered from the members' own records, and the series may have further members that aren't given here. A pair of members is compared in the methods that have both. The methods disagree on it if two put it in opposite orders, each by more than any stated margin, and it's otherwise too close to tell if one is within that margin. Signs are counted likewise. A percentage is null where the mean size is within the margin. Agreement between methods doesn't show that they're right.", "quantities": [{"quantity": "the residual resistivity, in µΩ·cm", "methods_and_checks": ["The Kubo–Greenwood formula on plane-wave DFT in VASP, with our own extrapolation from an added scattering rate η to none, in three random supercells of about 200 sites, with their atoms at rest after relaxations by a learned potential and then PBEsol. The cells' scatter leaves a value unsure by several per cent or more, in all the methods alike, so close members' order is unsure. We didn't calculate whether a crystal would hold so much disorder. We compared about 680 of our results with about 3 defects for each 100 sites, in PBEsol, with the dilute limit by another method and program, which they needn't match exactly. In hosts with ample carriers, about 530 defects with no spin gave a median of 0.99 times that limit, with four fifths between 0.78 and 1.22 times, and all between 0.3 and 2.5. Another 70 weak scatterers, whose limit is under 5 µΩ·cm, gave 0.8 to 2.3 times, and 34 that were run with spin 0.2 to 1.9. In semimetals and other hosts with few carriers, 46 gave 0.1 to 3.3 times. That leaves out the cases that we call unresolved and ten whose guests lay in another place, and no larger amount was compared. The functionals share these errors, so their spread is no bound on them. This method narrowly passed its lab check on crystals. r²SCAN (or PBEsol, for three with moments) was off by a factor of 1.32 on average, where our limit for passing is 1.35, against the measured residual resistivities of 21 crystals with 2 to 26% of vacancies or solutes. It gave 0.6 to 1.3 times the measured value, but 3.5 times for one nitride whose perfect crystal is unstable. It put in the right order all ten pairs that differ only in amount, and whose measured values differ by over 20%. None had interstitials or exchanged atoms, and none was of NiAl, TiN, Ru, Mo, Rh or Ir."], "members": [{"member": "2.9 for each 100 of all its sites", "r²SCAN": 9.9, "PBEsol": 9.6, "LDA": 9.4}, {"member": "12.0 for each 100 of all its sites", "r²SCAN": 48.0, "PBEsol": 45.3, "LDA": 44.6}], "agreement": {"margin": 2.0, "all methods": {"on_each_member's_sign": {"agree": 2, "disagree": 0}, "on_each_pair's_order": {"agree": 1, "disagree": 0}}, "PBEsol against r²SCAN": {"on_each_member's_sign": {"agree": 2, "disagree": 0}, "on_each_pair's_order": {"agree": 1, "disagree": 0}, "mean_difference": -1.5, "mean_absolute_difference_as_percent_of_the_mean_size": 5.2, "mean_absolute_difference_in_changes_between_members_as_percent_of_their_mean_size": 6.3}, "LDA against r²SCAN": {"on_each_member's_sign": {"agree": 2, "disagree": 0}, "on_each_pair's_order": {"agree": 1, "disagree": 0}, "mean_difference": -1.95, "mean_absolute_difference_as_percent_of_the_mean_size": 6.7, "mean_absolute_difference_in_changes_between_members_as_percent_of_their_mean_size": 7.6}}}]}